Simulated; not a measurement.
{"series": "Ions by the loss of X from RuMeX, in the gas", "what_changes": "the ligand X", "about": "These values are gathered from the members' own records, and the series may have further members that aren't given here. A pair of members is compared in the methods that have both. The methods disagree on it if two put it in opposite orders, each by more than any stated margin, and it's otherwise too close to tell if one is within that margin. Signs are counted likewise. A percentage is null where the mean size is within the margin. Agreement between methods doesn't show that they're right.", "quantities": [{"quantity": "the threshold at 0 K of dissociative attachment, with the electron on what is lost, in eV", "methods_and_checks": ["A threshold is the least energy that an electron has to bring for the parts at rest, with no barrier or resonance calculated, and a negative one means that the step gives out energy. Single points in PySCF, in a triple-zeta basis with diffuse functions (quadruple zeta for CCSD(T)), on ωB97X-D3(BJ) structures, with a shared spin–orbit shift and, unless the value is vertical, zero-point energy. A member may never have been made. Each ion has the lowest form that any start reached. Other isomers weren't searched for, and may lie lower. Thresholds of attachment aren't checked against measurements."], "members": [{"member": "e⁻ + RuCpMe → RuMe + Cp⁻ (X = Cp)", "note": "ωB97M-V is 0.36 eV from CCSD(T) for this value, so the main value is unsure.", "ωB97M-V": 2.08, "PBE0-D3(BJ)": 2.0, "r²SCAN-D4": 2.1, "B2GP-PLYP-D3(BJ)": 2.34, "CCSD(T)": 2.43}, {"member": "e⁻ + Ru(EtCp)Me → RuMe + EtCp⁻ (X = EtCp, ethylcyclopentadienyl)", "ωB97M-V": 2.23, "PBE0-D3(BJ)": 2.14, "r²SCAN-D4": 2.23, "B2GP-PLYP-D3(BJ)": 2.51}, {"member": "e⁻ + RuMe2 → RuMe + CH3⁻ (X = Me)", "ωB97M-V": 2.25, "PBE0-D3(BJ)": 2.36, "r²SCAN-D4": 2.43, "B2GP-PLYP-D3(BJ)": 2.34, "CCSD(T)": 2.27}, {"member": "e⁻ + RuMeF → RuMe + F⁻ (X = F)", "ωB97M-V": 1.21, "PBE0-D3(BJ)": 1.27, "r²SCAN-D4": 1.42, "B2GP-PLYP-D3(BJ)": 1.17, "CCSD(T)": 1.34}, {"member": "e⁻ + RuMeCl → RuMe + Cl⁻ (X = Cl)", "note": "The triplet of RuMeCl lies too close to its quintet to be sure of its spin.", "ωB97M-V": 0.07, "PBE0-D3(BJ)": 0.18, "r²SCAN-D4": 0.25, "B2GP-PLYP-D3(BJ)": 0.11, "CCSD(T)": 0.22}], "agreement": {"margin": 0.05, "all methods": {"on_each_member's_sign": {"agree": 5, "disagree": 0}, "on_each_pair's_order": {"agree": 8, "disagree": 2}}, "PBE0-D3(BJ) against ωB97M-V": {"on_each_member's_sign": {"agree": 5, "disagree": 0}, "on_each_pair's_order": {"agree": 9, "disagree": 0, "too_close_to_tell": 1}, "mean_difference": 0.022, "mean_absolute_difference_as_percent_of_the_mean_size": 5.7, "mean_absolute_difference_in_changes_between_members_as_percent_of_their_mean_size": 11.0}, "r²SCAN-D4 against ωB97M-V": {"on_each_member's_sign": {"agree": 5, "disagree": 0}, "on_each_pair's_order": {"agree": 9, "disagree": 0, "too_close_to_tell": 1}, "mean_difference": 0.118, "mean_absolute_difference_as_percent_of_the_mean_size": 7.5, "mean_absolute_difference_in_changes_between_members_as_percent_of_their_mean_size": 10.8}, "B2GP-PLYP-D3(BJ) against ωB97M-V": {"on_each_member's_sign": {"agree": 5, "disagree": 0}, "on_each_pair's_order": {"agree": 8, "disagree": 0, "too_close_to_tell": 2}, "mean_difference": 0.126, "mean_absolute_difference_as_percent_of_the_mean_size": 9.1, "mean_absolute_difference_in_changes_between_members_as_percent_of_their_mean_size": 16.0}, "CCSD(T) against ωB97M-V": {"on_each_member's_sign": {"agree": 4, "disagree": 0}, "on_each_pair's_order": {"agree": 5, "disagree": 1}, "mean_difference": 0.163, "mean_absolute_difference_as_percent_of_the_mean_size": 11.6, "mean_absolute_difference_in_changes_between_members_as_percent_of_their_mean_size": 13.6}}}, {"quantity": "the threshold at 0 K of dissociative ionisation, in eV", "methods_and_checks": ["A threshold is the least energy that an electron has to bring for the parts at rest, with no barrier or resonance calculated, and a negative one means that the step gives out energy. Single points in PySCF, in a triple-zeta basis with diffuse functions (quadruple zeta for CCSD(T)), on ωB97X-D3(BJ) structures, with a shared spin–orbit shift and, unless the value is vertical, zero-point energy. A member may never have been made. Each ion has the lowest form that any start reached. Other isomers weren't searched for, and may lie lower. The check that follows covers only the members that are marked as within it. On 16 measured thresholds of dissociative ionisation (of halomethanes, three hydrides and three carbonyls), ωB97M-V is off by a mean of 0.25 eV (2.1%), which passes the limit of 3% that was set beforehand, as do its trends."], "members": [{"member": "e⁻ + RuCpMe → RuMe⁺ + Cp + 2 e⁻ (X = Cp)", "note": "CCSD(T) is unsure, since its triples move it by 0.86 eV for this value. The triplet of RuMe⁺ lies too close to its quintet to be sure of its spin.", "ωB97M-V": 11.36, "PBE0-D3(BJ)": 11.19, "r²SCAN-D4": 11.25, "B2GP-PLYP-D3(BJ)": 11.62, "CCSD(T)": 11.67}, {"member": "e⁻ + Ru(EtCp)Me → RuMe⁺ + EtCp + 2 e⁻ (X = EtCp, ethylcyclopentadienyl)", "note": "The triplet of RuMe⁺ lies too close to its quintet to be sure of its spin.", "ωB97M-V": 11.4, "PBE0-D3(BJ)": 11.21, "r²SCAN-D4": 11.26, "B2GP-PLYP-D3(BJ)": 11.69}, {"member": "e⁻ + RuMe2 → RuMe⁺ + CH3 + 2 e⁻ (X = Me)", "note": "The triplet of RuMe⁺ lies too close to its quintet to be sure of its spin.", "ωB97M-V": 9.81, "PBE0-D3(BJ)": 9.74, "r²SCAN-D4": 9.76, "B2GP-PLYP-D3(BJ)": 9.73, "CCSD(T)": 9.75}, {"member": "e⁻ + RuMeF → RuMe⁺ + F + 2 e⁻ (X = F)", "note": "The triplet of RuMe⁺ lies too close to its quintet to be sure of its spin.", "ωB97M-V": 12.05, "PBE0-D3(BJ)": 11.95, "r²SCAN-D4": 12.16, "B2GP-PLYP-D3(BJ)": 11.96, "CCSD(T)": 12.1}, {"member": "e⁻ + RuMeCl → RuMe⁺ + Cl + 2 e⁻ (X = Cl)", "note": "The triplet of RuMeCl lies too close to its quintet to be sure of its spin. The triplet of RuMe⁺ lies too close to its quintet to be sure of its spin.", "ωB97M-V": 11.16, "PBE0-D3(BJ)": 11.16, "r²SCAN-D4": 11.28, "B2GP-PLYP-D3(BJ)": 11.06, "CCSD(T)": 11.17}], "agreement": {"margin": 0.05, "all methods": {"on_each_member's_sign": {"agree": 5, "disagree": 0}, "on_each_pair's_order": {"agree": 7, "disagree": 0, "too_close_to_tell": 3}}, "PBE0-D3(BJ) against ωB97M-V": {"on_each_member's_sign": {"agree": 5, "disagree": 0}, "on_each_pair's_order": {"agree": 7, "disagree": 0, "too_close_to_tell": 3}, "mean_difference": -0.106, "mean_absolute_difference_as_percent_of_the_mean_size": 1.0, "mean_absolute_difference_in_changes_between_members_as_percent_of_their_mean_size": 10.2}, "r²SCAN-D4 against ωB97M-V": {"on_each_member's_sign": {"agree": 5, "disagree": 0}, "on_each_pair's_order": {"agree": 7, "disagree": 0, "too_close_to_tell": 3}, "mean_difference": -0.014, "mean_absolute_difference_as_percent_of_the_mean_size": 1.0, "mean_absolute_difference_in_changes_between_members_as_percent_of_their_mean_size": 15.7}, "B2GP-PLYP-D3(BJ) against ωB97M-V": {"on_each_member's_sign": {"agree": 5, "disagree": 0}, "on_each_pair's_order": {"agree": 9, "disagree": 0, "too_close_to_tell": 1}, "mean_difference": 0.056, "mean_absolute_difference_as_percent_of_the_mean_size": 1.5, "mean_absolute_difference_in_changes_between_members_as_percent_of_their_mean_size": 23.9}, "CCSD(T) against ωB97M-V": {"on_each_member's_sign": {"agree": 4, "disagree": 0}, "on_each_pair's_order": {"agree": 6, "disagree": 0}, "mean_difference": 0.0775, "mean_absolute_difference_as_percent_of_the_mean_size": 1.0, "mean_absolute_difference_in_changes_between_members_as_percent_of_their_mean_size": 16.6}}}, {"quantity": "the threshold at 0 K of dissociative attachment, with the electron on what remains, in eV", "methods_and_checks": ["A threshold is the least energy that an electron has to bring for the parts at rest, with no barrier or resonance calculated, and a negative one means that the step gives out energy. Single points in PySCF, in a triple-zeta basis with diffuse functions (quadruple zeta for CCSD(T)), on ωB97X-D3(BJ) structures, with a shared spin–orbit shift and, unless the value is vertical, zero-point energy. A member may never have been made. Each ion has the lowest form that any start reached. Other isomers weren't searched for, and may lie lower. Thresholds of attachment aren't checked against measurements."], "members": [{"member": "e⁻ + RuCpMe → RuMe⁻ + Cp (X = Cp)", "note": "In ωB97M-V, RuMe⁻ is a mixture of spins (⟨S²⟩ is 2.24, against 2.00 for a pure triplet), and no energy is corrected for that.", "ωB97M-V": 3.16, "PBE0-D3(BJ)": 3.09, "r²SCAN-D4": 3.01, "B2GP-PLYP-D3(BJ)": 3.59, "CCSD(T)": 3.41}, {"member": "e⁻ + Ru(EtCp)Me → RuMe⁻ + EtCp (X = EtCp, ethylcyclopentadienyl)", "note": "In ωB97M-V, RuMe⁻ is a mixture of spins (⟨S²⟩ is 2.24, against 2.00 for a pure triplet), and no energy is corrected for that.", "ωB97M-V": 3.2, "PBE0-D3(BJ)": 3.1, "r²SCAN-D4": 3.02, "B2GP-PLYP-D3(BJ)": 3.66}, {"member": "e⁻ + RuMe2 → RuMe⁻ + CH3 (X = Me)", "note": "In ωB97M-V, RuMe⁻ is a mixture of spins (⟨S²⟩ is 2.24, against 2.00 for a pure triplet), and no energy is corrected for that.", "ωB97M-V": 1.61, "PBE0-D3(BJ)": 1.64, "r²SCAN-D4": 1.53, "B2GP-PLYP-D3(BJ)": 1.7, "CCSD(T)": 1.49}, {"member": "e⁻ + RuMeF → RuMe⁻ + F (X = F)", "note": "In ωB97M-V, RuMe⁻ is a mixture of spins (⟨S²⟩ is 2.24, against 2.00 for a pure triplet), and no energy is corrected for that.", "ωB97M-V": 3.85, "PBE0-D3(BJ)": 3.85, "r²SCAN-D4": 3.93, "B2GP-PLYP-D3(BJ)": 3.93, "CCSD(T)": 3.85}, {"member": "e⁻ + RuMeCl → RuMe⁻ + Cl (X = Cl)", "note": "The triplet of RuMeCl lies too close to its quintet to be sure of its spin. In ωB97M-V, RuMe⁻ is a mixture of spins (⟨S²⟩ is 2.24, against 2.00 for a pure triplet), and no energy is corrected for that.", "ωB97M-V": 2.96, "PBE0-D3(BJ)": 3.05, "r²SCAN-D4": 3.05, "B2GP-PLYP-D3(BJ)": 3.03, "CCSD(T)": 2.91}], "agreement": {"margin": 0.05, "all methods": {"on_each_member's_sign": {"agree": 5, "disagree": 0}, "on_each_pair's_order": {"agree": 7, "disagree": 0, "too_close_to_tell": 3}}, "PBE0-D3(BJ) against ωB97M-V": {"on_each_member's_sign": {"agree": 5, "disagree": 0}, "on_each_pair's_order": {"agree": 7, "disagree": 0, "too_close_to_tell": 3}, "mean_difference": -0.01, "mean_absolute_difference_as_percent_of_the_mean_size": 2.0, "mean_absolute_difference_in_changes_between_members_as_percent_of_their_mean_size": 10.2}, "r²SCAN-D4 against ωB97M-V": {"on_each_member's_sign": {"agree": 5, "disagree": 0}, "on_each_pair's_order": {"agree": 7, "disagree": 0, "too_close_to_tell": 3}, "mean_difference": -0.048, "mean_absolute_difference_as_percent_of_the_mean_size": 3.9, "mean_absolute_difference_in_changes_between_members_as_percent_of_their_mean_size": 16.3}, "B2GP-PLYP-D3(BJ) against ωB97M-V": {"on_each_member's_sign": {"agree": 5, "disagree": 0}, "on_each_pair's_order": {"agree": 9, "disagree": 0, "too_close_to_tell": 1}, "mean_difference": 0.226, "mean_absolute_difference_as_percent_of_the_mean_size": 7.6, "mean_absolute_difference_in_changes_between_members_as_percent_of_their_mean_size": 23.9}, "CCSD(T) against ωB97M-V": {"on_each_member's_sign": {"agree": 4, "disagree": 0}, "on_each_pair's_order": {"agree": 6, "disagree": 0}, "mean_difference": 0.02, "mean_absolute_difference_as_percent_of_the_mean_size": 3.6, "mean_absolute_difference_in_changes_between_members_as_percent_of_their_mean_size": 16.8}}}]}